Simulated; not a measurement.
{"formula": "SrY2S4", "space_group": "I-42d", "property": "effective masses", "method": {"name": "r²SCAN without spin–orbit coupling or phonons, as the bare bands' conductivity masses, averaged over each edge's carriers at 300 K", "program": "The DFT code and BoltzTraP2 26.3.1", "known_error": "In our tests against HSE06 with spin–orbit coupling, r²SCAN's mean masses were 8% off for the electrons of 12 semiconductors and 13% off for the holes of nine, which were mostly too light."}, "notes": ["A carrier's mass is the harmonic mean over directions.", "The distance to the next band is the least at one k-point, among the states within 0.1 eV of the edge.", "Spin–orbit coupling splits a degenerate valence top, and can make the holes' density-of-states mass lighter.", "The remaining notes are on the crystal's structure and ground state.", "The gap in r²SCAN is typically 20 to 30% too narrow, by our tests."], "caution": "The crystal's structure or ground state is in some doubt; see the notes after the results.", "values": {"electron_mass_mₑ": 1.2, "electron_masses_by_direction_mₑ": {"in the ab plane": 1.6, "along c": 0.85}, "electron_density_of_states_mass_mₑ": 1.2, "effective_density_of_conduction_states_at_300_K_per_cm3": 3.1e+19, "conduction_bottom_at": "Γ", "distance_to_the_next_conduction_band_eV": 0.01, "hole_mass_mₑ": 1.2, "hole_masses_by_direction_mₑ": {"in the ab plane": 0.84, "along c": 5.2}, "hole_density_of_states_mass_mₑ": 3.5, "effective_density_of_valence_states_at_300_K_per_cm3": 1.6e+20, "valence_top_at": "Γ", "distance_to_the_next_valence_band_eV": 0.0}, "structure": {"cell": {"a": 8.539, "c": 8.522}, "sites": [["Sr", "4a", 0, 0, 0], ["Y", "8d", 0.3848, 0.25, 0.125], ["S", "16e", 0.0709, 0.1744, 0.3162]], "relaxed_in": "r²SCAN", "starting_structure": "a calculated one from the Alexandria database"}, "ground_state": {"method": "r²SCAN", "program": "dft", "energy_above_hull_meV_per_atom": 80, "magnetic_order": "none"}, "notes_on_the_results": {"notes": ["Two bands meet at the valence top, to within 5 meV.", "The remaining notes are on the crystal's structure and ground state.", "The crystal lies 80 meV per atom above another structure of this formula, one from the Materials Project in space group Pnma."]}, "run_times": {"this_property": ["r²SCAN single point with band energies, 2 runs (14 atoms, 3×3×3 k-mesh): 7 s (bands at 1 k-point) and 17 s (bands at 27 k-points) on 4 vCPUs (Intel Xeon).", "r²SCAN single point with band energies, 5 runs (14 atoms, 3×3×3 k-mesh): from 10 s (bands at 147 k-points) to 50 s (bands at 320 k-points) on 16 vCPUs, summing to 98 s.", "BoltzTraP2, band interpolation and Boltzmann transport (14 atoms, 8 bands, 628 irreducible k-points): 16 s on 4 vCPUs (AMD EPYC).", "Together these used 29 vCPU-minutes."]}}